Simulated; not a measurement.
{"formula": "La2NiRhSn4", "space_group": "Amm2", "property": "relaxed structure and formation energy", "method": {"name": "r²SCAN", "program": "our DFT code", "known_error": "On alloys and other crystals with few anions or none in our tests, it missed measured formation enthalpies by 0.05 eV per atom and volumes by 1.5% on average. Its competing phases and elements may have used any of our builds. Put on one zero, their energies agreed within 0.13 meV per atom in nine of ten, but about one magnetic run in fifty ended in another state."}, "notes": ["A learned potential took the relaxation's first steps, and DFT finished it. No distortion of lower symmetry was looked for, except any that an order of spins or orbitals brings, so the crystal may be unstable against one.", "The values with spin–orbit coupling rest on a further run, with no atom moved. All the others leave it out.", "The hull is built from a list of measured and predicted phases of these elements, in the same method. Most of those were relaxed by a learned potential and then loosely by DFT, which in a few left the potential's cell as it was.", "In our tests the cohesive energies of 22 transition metals missed by 0.4 eV per atom on average, and a compound carries its elements' errors in proportion.", "The states at the Fermi level are averaged over about 0.1 eV.", "A label such as La1 counts that element's sites, in the structure's order.", "The formation energy is relative to double hcp La, ferromagnetic fcc Ni, fcc Rh and grey Sn.", "Our list of phases has no other structure of this formula, so none was compared.", "r²SCAN puts grey tin, the reference for Sn, about 0.1 eV per atom too far below white tin, the metal (against the real difference in Mehl et al., arXiv:2010.07168). So a metal's formation energy can be about 0.1 eV too high for each Sn atom, as our fit to measured intermetallics also finds, with a wide scatter. That changes its energy above the hull only where elemental Sn is a competing phase."], "values": {"formation_energy_eV_per_atom": -0.771, "energy_above_hull_meV_per_atom": 0, "cohesive_energy_eV_per_atom": 4.65, "band_gap_eV": 0.0, "states_at_fermi_level_per_eV_per_atom": 0.46, "unenhanced_sommerfeld_coefficient_mJ_per_K2_per_mol_of_atoms": 1.07, "density_g_per_cm3": 7.83, "volume_Å3_per_atom": 24.24, "magnetic_order": "none", "formation_energy_with_spin_orbit_eV_per_atom": -0.771, "band_gap_with_spin_orbit_eV": 0.0, "states_at_fermi_level_with_spin_orbit_per_eV_per_atom": 0.46, "dimensions_of_bonding": 3, "is_polar": true, "nearest_neighbours_Å": {"Ni–Sn": 2.47, "Rh–Sn": 2.56, "La–Sn": 3.38}, "neighbours": {"La1": "10 Sn at 3.47 to 3.72 Å and 4 Rh at 3.49 Å", "La2": "10 Sn at 3.38 to 3.67 Å and 4 Ni at 3.48 Å", "Ni": "5 Sn (1 at 2.47 and 4 at 2.59 Å) and 4 La at 3.48 Å", "Rh": "5 Sn (1 at 2.56 and 4 at 2.65 Å) and 4 La at 3.49 Å", "Sn1 and Sn4": "2 Ni at 2.59 Å, 2 Rh at 2.65 Å, 4 Sn at 3.23 Å and 4 La at 3.38 to 3.51 Å", "Sn2": "1 Ni at 2.47 Å, 2 Sn at 2.85 Å and 6 La (4 at 3.44 and 2 at 3.72 Å)", "Sn3": "1 Rh at 2.56 Å, 2 Sn at 2.85 Å and 6 La (4 at 3.47 and 2 at 3.67 Å)"}, "lowest_mixture_of_other_formulas": [{"formula": "LaNiSn2", "space_group": "Cmcm", "share_of_atoms": 0.5, "formation_energy_eV_per_atom": -0.698, "structure_is_from": "the Materials Project"}, {"formula": "LaRhSn2", "space_group": "Cmcm", "share_of_atoms": 0.5, "formation_energy_eV_per_atom": -0.844, "structure_is_from": "the Materials Project"}], "energy_above_that_mixture_meV_per_atom": 0}, "structure": {"cell": {"a": 4.587, "b": 4.556, "c": 18.557}, "sites": [["La", "2a", 0, 0, 0], ["La", "2b", 0.5, 0, 0.222], ["Ni", "2a", 0, 0, 0.7915], ["Rh", "2b", 0.5, 0, 0.4293], ["Sn", "2a", 0, 0, 0.3579], ["Sn", "2a", 0, 0, 0.6584], ["Sn", "2b", 0.5, 0, 0.5672], ["Sn", "2b", 0.5, 0, 0.8566]], "relaxed_in": "r²SCAN", "before_relaxation": {"source": "a calculated one from the Open Quantum Materials Database", "space_group": "Amm2", "cell": {"a": 4.622, "b": 4.563, "c": 18.59}, "sites": [["La", "2a", 0, 0, 0], ["La", "2b", 0.5, 0, 0.2198], ["Ni", "2a", 0, 0, 0.7904], ["Rh", "2b", 0.5, 0, 0.4287], ["Sn", "2a", 0, 0, 0.3567], ["Sn", "2a", 0, 0, 0.6574], ["Sn", "2b", 0.5, 0, 0.5669], ["Sn", "2b", 0.5, 0, 0.855]]}}, "repeats": [{"of": "relaxation and ground state", "report": ["VASP relaxed La₂NiRhSn₄ again in r²SCAN, from our DFT code's structure but with its own starting spins, with VASP's own PAW files and energies of the elements. Our DFT code's values are in brackets.", "It has space group Amm2, with a = 4.585 Å (4.587 Å), b = 4.549 Å (4.556 Å), c = 18.602 Å (18.557 Å), and no atom shifted by more than 0.009 Å within the cell.", "Formation energy: −0.768 eV per atom (−0.771).", "Volume: 24.25 Å³ per atom (24.24).", "Gap: 0.00 eV (0.00)."], "run_times": {"this_calculation": ["The learned potential PET-OMat, finite-difference Hessian to precondition DFT's relaxation, 2 runs (8 atoms): 12 to 17 s each on 4 vCPUs (Intel Xeon)."]}}], "notes_on_the_results": {"notes": ["No lower state came from starting with parallel or opposed spins."]}, "run_times": {"relaxation_and_ground_state": ["The learned potential PET-OMat, first guess at the structure, which DFT may not use (8 atoms): 7 s on 4 vCPUs (Intel Xeon).", "Our DFT code, r²SCAN single point, 7 runs (8 atoms): from 9 s (160 k-points, light settings) to 41 s (540 k-points) on 4 vCPUs (AMD EPYC), summing to 3.4 min.", "Our DFT code, r²SCAN single point, 4 runs (16 atoms, spin-polarised, light settings): from 20 s (80 k-points) to 35 s (144 k-points) on 16 vCPUs (AMD EPYC), summing to 98 s.", "Our DFT code, r²SCAN relaxation, 2 runs (8 atoms): 19 s (216 k-points, 6 steps) and 33 s (540 k-points, 5 steps) on 16 vCPUs (AMD EPYC).", "Our DFT code, r²SCAN single point with band energies (8 atoms, 280 k-points, bands at 214 k-points): 19 s on 16 vCPUs (AMD EPYC).", "Our DFT code, r²SCAN single point with density of states (8 atoms, 100 k-points, 800-point k-mesh for the density of states): 37 s on 4 vCPUs (AMD EPYC).", "Our DFT code, r²SCAN+SOC single point with density of states (8 atoms, 100 k-points, 800-point k-mesh for the density of states): 39 s on 16 vCPUs (AMD EPYC).", "Together these used 72 vCPU-minutes."]}}